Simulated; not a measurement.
{"formula": "Pr3NbO4Cl6", "space_group": "P6_3/m", "property": "infrared spectrum", "method": {"name": "r²SCAN, from the harmonic vibrations at Γ and the Born charges", "program": "our DFT code", "known_error": "In our tests of r²SCAN on 200 measured infrared and Raman lines of 41 crystals, half of the frequencies were within 1.6% and nine in ten within 7%, soft ones worst, but no intensity was compared with a measurement; none of those tests used our PAW files with 4f in the core."}, "notes": ["By symmetry, the optical modes are 8Ag + 4E1g + 10E2g, seen in Raman spectra alone; 5Au + 9E1u, seen in infrared spectra alone; and 6Bg + 8Bu + 4E2u, seen in neither.", "Only a few kinds of bond are examined in naming a mode's motion, so it may also stretch others.", "The lines are at their harmonic, transverse frequencies, and a negative one is imaginary. Stability away from Γ wasn't calculated. Intensities are areas, averaged over directions and for a mole of the formula as it's written. A relative one has the largest as 100, and is null where symmetry forbids the line. Brackets give the direction of the field that is absorbed. Only the main shares of the kinetic energy are given.", "The remaining notes are on the crystal's structure and ground state.", "Pr is calculated as trivalent, with its 4f electrons held in the core, so their moment and levels are left out. Its PAW file is pslibrary's, regenerated with an added f projector that was set by agreement with VASP.", "Pr's filled 4f level can really lie above the anions' bands, and narrow the gap greatly.", "The gap in r²SCAN is usually too narrow, unless a real 4f level lies inside it."], "caution": "Some of these results are doubtful; see the notes after them.", "values": {"infrared_active_lines": 14, "strongest_line_cm-1": null, "as_calculated_for_the_unstable_structure": {"strongest_line_cm-1": 266, "its_intensity_km_per_mol": 3634, "total_intensity_km_per_mol": 10402, "highest_polar_longitudinal_frequency_cm-1": 759, "lines": [{"frequency_cm-1": -108, "symmetry": "Au (∥ c)", "relative_intensity": 39, "raman_active": false, "kinetic_energy": "Nb 86%"}, {"frequency_cm-1": -107, "symmetry": "Bg", "relative_intensity": null, "raman_active": false, "kinetic_energy": "Nb 90%"}, {"frequency_cm-1": 45, "symmetry": "E2g", "relative_intensity": null, "raman_active": true, "kinetic_energy": "Pr 64%, Cl 18%"}, {"frequency_cm-1": 60, "symmetry": "Ag", "relative_intensity": null, "raman_active": true, "kinetic_energy": "Pr 77%, Cl 18%"}, {"frequency_cm-1": 63, "symmetry": "Bg", "relative_intensity": null, "raman_active": false, "kinetic_energy": "Pr 78%"}, {"frequency_cm-1": 76, "symmetry": "Bu", "relative_intensity": null, "raman_active": false, "kinetic_energy": "Pr 83%"}, {"frequency_cm-1": 82, "symmetry": "E1u (⊥ c)", "relative_intensity": 0, "raman_active": false, "kinetic_energy": "Pr 68%, Cl 26%"}, {"frequency_cm-1": 82, "symmetry": "E1g", "relative_intensity": null, "raman_active": true, "kinetic_energy": "Pr 74%, Cl 24%"}, {"frequency_cm-1": 86, "symmetry": "E2u", "relative_intensity": null, "raman_active": false, "kinetic_energy": "Pr 77%, Cl 20%"}, {"frequency_cm-1": 102, "symmetry": "Ag", "relative_intensity": null, "raman_active": true, "kinetic_energy": "Cl 51%, Pr 49%"}, {"frequency_cm-1": 104, "symmetry": "E2g", "relative_intensity": null, "raman_active": true, "kinetic_energy": "Pr 70%, Cl 24%"}, {"frequency_cm-1": 109, "symmetry": "Bu", "relative_intensity": null, "raman_active": false, "kinetic_energy": "Cl 89%"}, {"frequency_cm-1": 109, "symmetry": "E1u (⊥ c)", "relative_intensity": 3, "raman_active": false, "kinetic_energy": "Cl 46%, O 24%, Nb 19%"}, {"frequency_cm-1": 129, "symmetry": "Bu", "relative_intensity": null, "raman_active": false, "kinetic_energy": "Pr 74%, Cl 24%"}, {"frequency_cm-1": 130, "symmetry": "E2g", "relative_intensity": null, "raman_active": true, "kinetic_energy": "O 32%, Pr 31%, Nb 19%"}, {"frequency_cm-1": 133, "symmetry": "Au (∥ c)", "relative_intensity": 6, "raman_active": false, "kinetic_energy": "Cl 71%, Pr 25%"}, {"frequency_cm-1": 133, "symmetry": "E2u", "relative_intensity": null, "raman_active": false, "kinetic_energy": "Cl 85%"}, {"frequency_cm-1": 136, "symmetry": "Ag", "relative_intensity": null, "raman_active": true, "kinetic_energy": "Cl 62%, Pr 37%"}, {"frequency_cm-1": 138, "symmetry": "E1u (⊥ c)", "relative_intensity": 38, "raman_active": false, "kinetic_energy": "Cl 48%, Pr 39%"}, {"frequency_cm-1": 144, "symmetry": "E1g", "relative_intensity": null, "raman_active": true, "kinetic_energy": "Cl 77%, Pr 22%"}, {"frequency_cm-1": 147, "symmetry": "Bg", "relative_intensity": null, "raman_active": false, "kinetic_energy": "Cl 99%"}, {"frequency_cm-1": 152, "symmetry": "E2g", "relative_intensity": null, "raman_active": true, "kinetic_energy": "Cl 66%, O 16%"}, {"frequency_cm-1": 154, "symmetry": "Au (∥ c)", "relative_intensity": 0, "raman_active": false, "kinetic_energy": "Cl 99%"}, {"frequency_cm-1": 169, "symmetry": "E1g", "relative_intensity": null, "raman_active": true, "kinetic_energy": "Cl 99%"}, {"frequency_cm-1": 170, "symmetry": "E1u (⊥ c)", "relative_intensity": 0, "raman_active": false, "kinetic_energy": "Cl 89%"}, {"frequency_cm-1": 177, "symmetry": "E2u", "relative_intensity": null, "raman_active": false, "kinetic_energy": "Cl 95%"}, {"frequency_cm-1": 178, "symmetry": "Ag", "relative_intensity": null, "raman_active": true, "kinetic_energy": "Cl 72%, O 27%"}, {"frequency_cm-1": 179, "symmetry": "Bu", "relative_intensity": null, "raman_active": false, "kinetic_energy": "Cl 83%"}, {"frequency_cm-1": 185, "symmetry": "Bg", "relative_intensity": null, "raman_active": false, "kinetic_energy": "Cl 98%"}, {"frequency_cm-1": 188, "symmetry": "E2g", "relative_intensity": null, "raman_active": true, "kinetic_energy": "Cl 91%"}, {"frequency_cm-1": 194, "symmetry": "Ag", "relative_intensity": null, "raman_active": true, "kinetic_energy": "Cl 85%"}, {"frequency_cm-1": 208, "symmetry": "Bu", "relative_intensity": null, "raman_active": false, "kinetic_energy": "Cl 82%"}, {"frequency_cm-1": 209, "symmetry": "E1u (⊥ c)", "relative_intensity": 0, "raman_active": false, "kinetic_energy": "Cl 76%"}, {"frequency_cm-1": 209, "symmetry": "E2g", "relative_intensity": null, "raman_active": true, "kinetic_energy": "Cl 86%"}, {"frequency_cm-1": 224, "symmetry": "E1u (⊥ c)", "relative_intensity": 6, "raman_active": false, "kinetic_energy": "Cl 72%"}, {"frequency_cm-1": 228, "symmetry": "E2g", "relative_intensity": null, "raman_active": true, "kinetic_energy": "Cl 70%"}, {"frequency_cm-1": 228, "symmetry": "Ag", "relative_intensity": null, "raman_active": true, "kinetic_energy": "Cl 68%, Pr 27%"}, {"frequency_cm-1": 239, "symmetry": "Bu", "relative_intensity": null, "raman_active": false, "kinetic_energy": "O 82%, Cl 18%"}, {"frequency_cm-1": 250, "symmetry": "Bu", "relative_intensity": null, "raman_active": false, "kinetic_energy": "Cl 91%"}, {"frequency_cm-1": 254, "symmetry": "Ag", "relative_intensity": null, "raman_active": true, "kinetic_energy": "O 57%, Cl 43%"}, {"frequency_cm-1": 260, "symmetry": "E1u (⊥ c)", "relative_intensity": 0, "raman_active": false, "kinetic_energy": "O 81%"}, {"frequency_cm-1": 263, "symmetry": "E2g", "relative_intensity": null, "raman_active": true, "kinetic_energy": "O 73%, Cl 21%"}, {"frequency_cm-1": 266, "symmetry": "Au (∥ c)", "relative_intensity": 100, "raman_active": false, "kinetic_energy": "O 83%"}, {"frequency_cm-1": 267, "symmetry": "Bg", "relative_intensity": null, "raman_active": false, "kinetic_energy": "O 82%, Pr 15%"}, {"frequency_cm-1": 353, "symmetry": "E1u (⊥ c)", "relative_intensity": 3, "raman_active": false, "kinetic_energy": "O 72%, Nb 20%"}, {"frequency_cm-1": 359, "symmetry": "E2g", "relative_intensity": null, "raman_active": true, "kinetic_energy": "O 76%, Nb 17%"}, {"frequency_cm-1": 413, "symmetry": "E2u", "relative_intensity": null, "raman_active": false, "kinetic_energy": "O 97%"}, {"frequency_cm-1": 413, "symmetry": "E1g", "relative_intensity": null, "raman_active": true, "kinetic_energy": "O 97%"}, {"frequency_cm-1": 537, "symmetry": "Au (∥ c)", "relative_intensity": 7, "raman_active": false, "kinetic_energy": "O 100%", "motion": "stretches Nb–O"}, {"frequency_cm-1": 537, "symmetry": "Bg", "relative_intensity": null, "raman_active": false, "kinetic_energy": "O 100%", "motion": "stretches Nb–O"}, {"frequency_cm-1": 705, "symmetry": "E2g", "relative_intensity": null, "raman_active": true, "kinetic_energy": "O 81%, Nb 18%", "motion": "stretches Nb–O"}, {"frequency_cm-1": 707, "symmetry": "E1u (⊥ c)", "relative_intensity": 84, "raman_active": false, "kinetic_energy": "O 82%, Nb 17%", "motion": "stretches Nb–O"}, {"frequency_cm-1": 794, "symmetry": "Ag", "relative_intensity": null, "raman_active": true, "kinetic_energy": "O 99%", "motion": "stretches Nb–O"}, {"frequency_cm-1": 798, "symmetry": "Bu", "relative_intensity": null, "raman_active": false, "kinetic_energy": "O 99%", "motion": "stretches Nb–O"}]}}, "structure": {"cell": {"a": 12.829, "c": 3.978}, "sites": [["Pr", "6h", 0.3966, 0.115, 0.25], ["Nb", "2c", "1/3", "2/3", 0.25], ["O", "2d", "2/3", "1/3", 0.25], ["O", "6h", 0.2012, 0.6925, 0.25], ["Cl", "6h", 0.1018, 0.2479, 0.25], ["Cl", "6h", 0.4445, 0.3734, 0.25]], "relaxed_in": "r²SCAN", "starting_structure": "a calculated one from the Materials Project"}, "ground_state": {"method": "r²SCAN", "program": "our DFT code", "energy_above_hull_meV_per_atom": 9, "magnetic_order_without_4f_moments": "none"}, "notes_on_the_results": {"notes": ["The second strongest line, at 707 cm⁻¹, is 84% as strong as the strongest, so a small error could make them change places. No line or strength counts as a value, since the structure is unstable.", "The Born charges, as means over directions and each element's atoms, are 4.11 for Pr, 6.30 for Nb, −2.68 for O and −1.32 for Cl. A line's dipole needn't follow from the mean Born charges, since their principal values run from 5.07 to 8.76 for Nb, from −6.47 to −1.02 for O and from −1.87 to −0.72 for Cl.", "An imaginary frequency means that in r²SCAN the crystal would distort along that vibration. Moving the atoms along the vibration at 108i cm⁻¹ would lower the space group to P6_3."]}, "run_times": {"this_property": ["Our DFT code, r²SCAN DFPT Γ-point phonons, permittivity and Born charges with their ground state (28 atoms, 24 k-points, 128-point k-mesh for the field's response in a reduced basis): 26 min on 16 vCPUs (Intel Xeon)."]}}